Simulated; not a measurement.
{"formula": "La6PtBi2", "space_group": "P-62m", "property": "relaxed structure and formation energy", "method": {"name": "r²SCAN+rVV10", "program": "our DFT code", "known_error": "On compounds with a large volume per atom in our tests, it missed measured formation enthalpies by 0.06 eV per atom and volumes by 1.7% on average. Its competing phases and elements may have used any of our builds. Put on one zero, their energies agreed within 0.13 meV per atom in nine of ten, but about one magnetic run in fifty ended in another state."}, "notes": ["A learned potential took the relaxation's first steps, and DFT finished it. No distortion of lower symmetry was looked for, except any that an order of spins or orbitals brings, so the crystal may be unstable against one.", "The values with spin–orbit coupling rest on a further run, with no atom moved and the spins started along c. All the others leave it out. In our tests on six compounds, our DFT code and VASP differed by 0.01 eV per atom on average in the coupling's effect on the formation energy.", "The hull is built from a list of measured and predicted phases of these elements, in the same method. Most of those were relaxed by a learned potential and then loosely by DFT, which in a few left the potential's cell as it was.", "In our tests the cohesive energies of 22 transition metals missed by 0.4 eV per atom on average, and a compound carries its elements' errors in proportion.", "Without spin–orbit coupling, which lowers free atoms of Tl, Pb, Bi and Po, the cohesive energy is too high.", "The states at the Fermi level are averaged over about 0.1 eV.", "A label such as La1 counts that element's sites, in the structure's order.", "The formation energy is relative to double hcp La, fcc Pt and rhombohedral Bi.", "Our list of phases has no other structure of this formula, so none was compared.", "r²SCAN+rVV10 can give a metal moments that are too large, or that the real one lacks, and can choose the wrong order."], "caution": "Some of these results are doubtful; see the notes after them.", "structure": {"cell": {"a": 8.876, "c": 4.258}, "sites": [["La", "3f", 0.4085, 0, 0], ["La", "3g", 0.7595, 0, 0.5], ["Pt", "1a", 0, 0, 0], ["Bi", "2d", "1/3", "2/3", 0.5]], "relaxed_in": "r²SCAN+rVV10", "before_relaxation": {"source": "a calculated one from the Alexandria database", "space_group": "P-62m", "cell": {"a": 8.927, "c": 4.225}, "sites": [["La", "3f", 0.4088, 0, 0], ["La", "3g", 0.7573, 0, 0.5], ["Pt", "1a", 0, 0, 0], ["Bi", "2d", "1/3", "2/3", 0.5]]}}, "values": {"formation_energy_eV_per_atom": -0.883, "energy_above_hull_meV_per_atom": 35, "cohesive_energy_eV_per_atom": 4.95, "band_gap_eV": 0.0, "states_at_fermi_level_per_eV_per_atom": 0.69, "unenhanced_sommerfeld_coefficient_mJ_per_K2_per_mol_of_atoms": 1.63, "density_g_per_cm3": 8.27, "volume_Å3_per_atom": 32.28, "magnetic_order": "ferrimagnetic", "kind_of_order_is_decided_in_this_method": false, "net_moment_μB_per_formula_unit": 0.99, "formation_energy_with_spin_orbit_eV_per_atom": -0.868, "band_gap_with_spin_orbit_eV": 0.0, "states_at_fermi_level_with_spin_orbit_per_eV_per_atom": 0.74, "dimensions_of_bonding": 3, "is_polar": false, "nearest_neighbours_Å": {"La–Pt": 3.02, "La–Bi": 3.43}, "neighbours": {"La1": "4 Bi at 3.43 Å, 1 Pt at 3.63 Å and 6 La (2 at 3.77 and 4 at 3.81 Å)", "La2": "2 Pt at 3.02 Å (90° apart), 2 Bi at 3.45 Å and 8 La (2 at 3.70, 2 at 3.77 and 4 at 3.81 Å)", "Pt": "9 La (6 at 3.02 and 3 at 3.63 Å)", "Bi": "9 La (6 at 3.43 and 3 at 3.45 Å)"}, "lowest_mixture_of_other_formulas": [{"formula": "La2Bi", "space_group": "I4/mmm", "share_of_atoms": 0.5, "formation_energy_eV_per_atom": -0.93, "structure_is_from": "the Materials Project"}, {"formula": "La7Pt3", "space_group": "P6_3mc", "share_of_atoms": 0.278, "formation_energy_eV_per_atom": -0.814, "structure_is_from": "the Materials Project"}, {"formula": "La5PtBi2", "space_group": "Pnma", "share_of_atoms": 0.222, "formation_energy_eV_per_atom": -1.02, "structure_is_by_analogy": true}], "energy_above_that_mixture_meV_per_atom": 35}, "notes_on_the_results": {"notes": ["The relaxed crystal is itself among the listed phases, one from Alexandria.", "The magnetic order is undecided, since the lowest states are too close to rank with confidence.", "In its magnetic order, a distortion shifts atoms by up to 0.03 Å, which is averaged out in the structure that is given."]}, "run_times": {"relaxation_and_ground_state": ["The learned potential PET-MAD, first guess at the structure, which DFT may not use (9 atoms): 14 s on 4 vCPUs (AMD EPYC).", "Our DFT code, r²SCAN+rVV10 single point, 3 runs (9 atoms): from 15 s (128 k-points, light settings) to 37 s (128 k-points, spin-polarised, light settings) on 4 vCPUs (AMD EPYC), summing to 85 s.", "Our DFT code, r²SCAN+rVV10 single point, 7 runs (spin-polarised): from 18 s (9 atoms, 128 k-points, light settings) to 3.0 min (36 atoms, 32 k-points, light settings) on 16 vCPUs (AMD EPYC), summing to 9.3 min.", "Our DFT code, r²SCAN+rVV10 relaxation, 7 runs (spin-polarised): from 34 s (9 atoms, 225 k-points, 4 steps) to 2.9 min (18 atoms, 216 k-points, 2 steps) on 16 vCPUs (AMD EPYC), summing to 11 min.", "Our DFT code, r²SCAN+rVV10 single point (18 atoms, 4×4×4 k-mesh, spin-polarised, light settings): 97 s on 16 vCPUs (AMD EPYC).", "Our DFT code, r²SCAN+rVV10 single point with band energies (9 atoms, 432 k-points, bands at 136 k-points, spin-polarised): 1.7 min on 16 vCPUs (AMD EPYC).", "Our DFT code, r²SCAN+rVV10 single point with density of states (9 atoms, 64 k-points, 512-point k-mesh for the density of states, spin-polarised): 37 s on 16 vCPUs (AMD EPYC).", "Our DFT code, r²SCAN+rVV10+SOC single point with density of states (9 atoms, 64 k-points, 512-point k-mesh for the density of states): 2.0 min on 16 vCPUs (AMD EPYC).", "Together these used 7.0 vCPU-hours."]}}